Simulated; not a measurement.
{"formula": "KSi2P3", "space_group": "C2/c", "property": "the band gap in LAK, TASK, mTASK or HLE17, semilocal stand-ins for a hybrid", "method": {"name": "a meta-GGA made for gaps, starting from the crystal as relaxed in r²SCAN", "program": "VASP 6.6.1", "settings": {"functional": "TASK"}, "run_in": "TASK", "in_general": "Each meta-GGA is self-consistent on the ground state's structure and magnetic order, without spin–orbit coupling. Against measured gaps, our mean signed errors for s–p semiconductors and for insulators over 4.5 eV were: TASK +0.1 and −0.5 eV, mTASK +0.4 and +0.5, LAK −0.2 and −2.4, HLE17 −0.3 and −1.7, and r²SCAN −0.6 and −2.5. All were low for oxides with empty d shells, and TASK averaged −0.7 in oxides and fluorides. VASP gives the levels, and our own scripts find the band edges. Any check in GPAW calls Libxc through a wrapper of our own for LAK and HLE17, and makes some of its PAW files afresh."}, "structure": {"cell": {"a": 10.17, "b": 10.169, "c": 21.15, "beta": 96.91}, "sites": [["K", "8f", 0.0791, 0.1877, 0.0678], ["K", "8f", 0.1703, 0.4371, 0.432], ["Si", "4e", 0, 0.0605, 0.25], ["Si", "4e", 0, 0.5643, 0.25], ["Si", "8f", 0.0311, 0.1876, 0.874], ["Si", "8f", 0.2191, 0.4376, 0.6265], ["Si", "8f", 0.2481, 0.1876, 0.75], ["P", "8f", 0.0786, 0.3129, 0.5637], ["P", "8f", 0.1019, 0.4306, 0.185], ["P", "8f", 0.1155, 0.0554, 0.6838], ["P", "8f", 0.1345, 0.1942, 0.3151], ["P", "8f", 0.1487, 0.3197, 0.8162], ["P", "8f", 0.1719, 0.0624, 0.9364]], "relaxed_in": "r²SCAN", "starting_structure": "a measured one from the Crystallography Open Database"}, "values": {"band_gap_in_TASK_in_eV": 1.62, "excess_of_the_least_direct_gap_over_the_band_gap_in_TASK_in_eV": 0.08}, "notes_on_the_results": {"notes": ["Band gap in TASK, by VASP, on the structure that r²SCAN gave: 1.62 eV, indirect, from a point near k = (0.3, 0.3, 0) to Γ. At their nearest, the two edges' k-points lie 0.26 Å⁻¹ apart. The least direct gap is 1.71 eV, at Γ. Here k is in the reciprocal axes of the conventional cell.", "Band gap in r²SCAN itself, by our DFT code in the ground state: 1.23 eV, indirect, from a point near k = (0.27, 0.27, 0) to Γ."]}, "run_times": {"this_calculation": ["VASP, TASK ground state and band-edge search (48 atoms, 15 k-points): 70 min on 16 vCPUs (Intel Xeon)."]}}